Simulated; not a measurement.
{"series": "Ga on Y's site in different crystals", "what_changes": "the host, in order of its band gap", "about": "These values are gathered from the members' own records, and the series may have further members that aren't given here. A pair of members is compared in the methods that have both. The methods disagree on it if two put it in opposite orders, each by more than any stated margin, and it's otherwise too close to tell if one is within that margin. Signs are counted likewise. A percentage is null where the mean size is within the margin. Agreement between methods doesn't show that they're right.", "quantities": [{"quantity": "the donor level, at which it stops being positive, in eV below the conduction-band bottom", "methods_and_checks": ["Each member is one guest atom in a supercell at one k-point, corrected for the cell's size, and usually by a larger cell in r²SCAN, which in narrow gaps has four. With VASP its structures were searched for in PBEsol and relaxed in r²SCAN, with rVV10 where that is named. The hybrids HSE06 and DD-RSH-CAM, in our DFT code, start mainly from those and from each other's, and r²SCAN's levels are set against HSE06's band edges, so the three aren't independent. Spin–orbit coupling is left out. Where an element has several sites, members may be on different ones. A value that isn't settled is left out, and the members' own records have further doubts. On 104 measured levels r²SCAN was 14% of the gap off on average, which passed our mark. It missed on 3d metals on a site and in Ge. On 105 measured levels HSE06 was 13% of the gap off on average, which passed our mark. It missed on 3d metals on a site, on interstitials and in Ge. On 98 measured levels DD-RSH-CAM was 16% of the gap off on average, which passed our mark. It missed on 3d metals on a site, on interstitials, in Ge, on single acceptors, on interstitial hydrogen and on 3d metals. The tests of the method as it's run here weren't blind: the calculation, and our rules for which values count, were refined after results on those cases had been seen, though nothing was fitted to them. In earlier blind tests against measurement, all three passed our mark on hydrogen and missed it on single donors, and r²SCAN passed it on 3d metals and missed it on single acceptors. A level in the gap is never negative, so the tally of signs says nothing here."], "members": [{"member": "YAl3N4 (Cm)", "note": "It rests on a trapped carrier's orbital in r²SCAN.", "r²SCAN": 3.21, "HSE06": 3.43, "DD-RSH-CAM": 3.51}, {"member": "Y2O3 (Ia-3)", "note": "It rests on a trapped carrier's orbital in r²SCAN. It isn't settled in HSE06 and DD-RSH-CAM.", "r²SCAN": 4.75}, {"member": "Y3Al5O12 (Ia-3d)", "note": "It rests on a trapped carrier's orbital in r²SCAN.", "r²SCAN": 4.87, "HSE06": 5.47, "DD-RSH-CAM": 5.83}, {"member": "YOF (R-3m)", "note": "None is counted, though there may be one, in r²SCAN. It isn't settled in HSE06 and DD-RSH-CAM."}], "agreement": {"margin": 0.05, "all methods": {"on_each_member's_sign": {"agree": 2, "disagree": 0}, "on_each_pair's_order": {"agree": 1, "disagree": 0}}, "HSE06 against r²SCAN": {"on_each_member's_sign": {"agree": 2, "disagree": 0}, "on_each_pair's_order": {"agree": 1, "disagree": 0}, "mean_difference": 0.41, "mean_absolute_difference_as_percent_of_the_mean_size": 10.1, "mean_absolute_difference_in_changes_between_members_as_percent_of_their_mean_size": 22.9}, "DD-RSH-CAM against r²SCAN": {"on_each_member's_sign": {"agree": 2, "disagree": 0}, "on_each_pair's_order": {"agree": 1, "disagree": 0}, "mean_difference": 0.63, "mean_absolute_difference_as_percent_of_the_mean_size": 15.6, "mean_absolute_difference_in_changes_between_members_as_percent_of_their_mean_size": 39.8}}}, {"quantity": "the acceptor level, at which it turns negative, in eV above the valence-band top", "methods_and_checks": ["Each member is one guest atom in a supercell at one k-point, corrected for the cell's size, and usually by a larger cell in r²SCAN, which in narrow gaps has four. With VASP its structures were searched for in PBEsol and relaxed in r²SCAN, with rVV10 where that is named. The hybrids HSE06 and DD-RSH-CAM, in our DFT code, start mainly from those and from each other's, and r²SCAN's levels are set against HSE06's band edges, so the three aren't independent. Spin–orbit coupling is left out. Where an element has several sites, members may be on different ones. A value that isn't settled is left out, and the members' own records have further doubts. On 104 measured levels r²SCAN was 14% of the gap off on average, which passed our mark. It missed on 3d metals on a site and in Ge. On 105 measured levels HSE06 was 13% of the gap off on average, which passed our mark. It missed on 3d metals on a site, on interstitials and in Ge. On 98 measured levels DD-RSH-CAM was 16% of the gap off on average, which passed our mark. It missed on 3d metals on a site, on interstitials, in Ge, on single acceptors, on interstitial hydrogen and on 3d metals. The tests of the method as it's run here weren't blind: the calculation, and our rules for which values count, were refined after results on those cases had been seen, though nothing was fitted to them. In earlier blind tests against measurement, all three passed our mark on hydrogen and missed it on single donors, and r²SCAN passed it on 3d metals and missed it on single acceptors. A level in the gap is never negative, so the tally of signs says nothing here."], "members": [{"member": "YAl3N4 (Cm)", "note": "None was found in each method."}, {"member": "Y2O3 (Ia-3)", "note": "It is (0/−2) in each method.", "r²SCAN": 4.69, "HSE06": 4.62, "DD-RSH-CAM": 5.74}, {"member": "Y3Al5O12 (Ia-3d)", "note": "It is (0/−2) in each method.", "r²SCAN": 5.02, "HSE06": 4.99, "DD-RSH-CAM": 6.33}, {"member": "YOF (R-3m)", "note": "It is (0/−2) in each method.", "r²SCAN": 4.98, "HSE06": 5.02, "DD-RSH-CAM": 6.42}], "agreement": {"margin": 0.05, "all methods": {"on_each_member's_sign": {"agree": 3, "disagree": 0}, "on_each_pair's_order": {"agree": 2, "disagree": 0, "too_close_to_tell": 1}}, "HSE06 against r²SCAN": {"on_each_member's_sign": {"agree": 3, "disagree": 0}, "on_each_pair's_order": {"agree": 2, "disagree": 0, "too_close_to_tell": 1}, "mean_difference": -0.02, "mean_absolute_difference_as_percent_of_the_mean_size": 1.0, "mean_absolute_difference_in_changes_between_members_as_percent_of_their_mean_size": 33.3}, "DD-RSH-CAM against r²SCAN": {"on_each_member's_sign": {"agree": 3, "disagree": 0}, "on_each_pair's_order": {"agree": 2, "disagree": 0, "too_close_to_tell": 1}, "mean_difference": 1.27, "mean_absolute_difference_as_percent_of_the_mean_size": 25.9, "mean_absolute_difference_in_changes_between_members_as_percent_of_their_mean_size": 118.2}}}, {"quantity": "formation energy from the elements at 0 K, with the Fermi level in mid-gap, in eV", "methods_and_checks": ["The guest comes from its element at 0 K, and any atom that it replaces returns to its own, so no compound limits their chemical potentials. The Fermi level is in the middle of HSE06's gap, and each method has its own lowest charge there. The elements have r²SCAN's structures and magnetic orders in each method, but for weak moments and moves worth under 0.05 eV, and any change that r²SCAN found in a larger supercell is added in each. Unless it's noted otherwise, the r²SCAN and rev-vdW-DF2 values are VASP's, shifted by our DFT code's difference from it on single points in r²SCAN. The HSE06 value comes from the same code and supercells as its levels, with no dispersion forces. The rev-vdW-DF2 value comes from single points in VASP on r²SCAN's structures and spins, at each charge within 0.5 eV of the lowest in r²SCAN. HSE06's and rev-vdW-DF2's formation energies haven't been checked against measurements."], "members": [{"member": "YAl3N4 (Cm)", "note": "HSE06's value rests on elemental Y, and a hybrid is poorly suited to a metal with partly filled d bands.", "r²SCAN": 0.51, "HSE06": 0.53, "rev-vdW-DF2": 0.51}, {"member": "Y2O3 (Ia-3)", "note": "HSE06's value rests on elemental Y, and a hybrid is poorly suited to a metal with partly filled d bands.", "r²SCAN": 5.71, "HSE06": 5.75, "rev-vdW-DF2": 5.55}, {"member": "Y3Al5O12 (Ia-3d)", "note": "HSE06's value rests on elemental Y, and a hybrid is poorly suited to a metal with partly filled d bands.", "r²SCAN": 6.52, "HSE06": 6.47, "rev-vdW-DF2": 6.29}, {"member": "YOF (R-3m)", "note": "HSE06's value rests on elemental Y, and a hybrid is poorly suited to a metal with partly filled d bands.", "r²SCAN": 5.87, "HSE06": 5.72, "rev-vdW-DF2": 5.74}], "agreement": {"margin": 0.1, "all methods": {"on_each_member's_sign": {"agree": 4, "disagree": 0}, "on_each_pair's_order": {"agree": 5, "disagree": 0, "too_close_to_tell": 1}}, "HSE06 against r²SCAN": {"on_each_member's_sign": {"agree": 4, "disagree": 0}, "on_each_pair's_order": {"agree": 5, "disagree": 0, "too_close_to_tell": 1}, "mean_difference": -0.035, "mean_absolute_difference_as_percent_of_the_mean_size": 1.4, "mean_absolute_difference_in_changes_between_members_as_percent_of_their_mean_size": 3.5}, "rev-vdW-DF2 against r²SCAN": {"on_each_member's_sign": {"agree": 4, "disagree": 0}, "on_each_pair's_order": {"agree": 6, "disagree": 0}, "mean_difference": -0.13, "mean_absolute_difference_as_percent_of_the_mean_size": 2.8, "mean_absolute_difference_in_changes_between_members_as_percent_of_their_mean_size": 4.0}}}]}